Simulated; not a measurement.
{"formula": "PbCl2", "space_group": "Pnma", "property": "relaxed structure and ground state", "method": {"name": "PBEsol", "program": "dft", "in_general": "The crystal is relaxed with density functional theory in a plane-wave PAW code, using PBEsol, a GGA functional, with spin. DFT starts from a learned potential's guess (PET-MAD or PET-OMat) where that lies near the starting structure, and from the starting structure too where the guess goes far. A few collinear magnetic orders are tried wherever a moment survives, and the relaxation keeps the starting symmetry unless such an order lowers it. All this is at 0 K, for perfectly ordered crystals, without zero-point energy, spin–orbit coupling, a Hubbard U or long-range dispersion forces.", "caveats": ["Spin–orbit coupling, which is left out, may narrow this gap. In our tests on 186 insulators with lead, pooled over methods from PBE and r²SCAN to hybrids and G₀W₀, it took 0.3 eV off the gap in the median, and up to 1.4."]}, "values": {"volume_Å3_per_atom": 25.6, "density_g_per_cm3": 6.01, "formation_energy_eV_per_atom": -1.202, "band_gap_eV": 3.72, "least_direct_gap_eV": 3.83, "magnetic_order": "none"}, "structure": {"cell": {"a": 7.545, "b": 4.487, "c": 9.074}, "sites": [["Pb", "4c", 0.2369, 0.25, 0.0935], ["Cl", "4c", 0.0168, 0.25, 0.841], ["Cl", "4c", 0.1416, 0.25, 0.4211]], "relaxed_in": "PBEsol", "starting_structure": "a measured one from the Crystallography Open Database", "before_relaxation": {"space_group": "Pnma", "cell": {"a": 7.608, "b": 4.525, "c": 9.03}, "sites": [["Pb", "4c", 0.2383, 0.25, 0.0956], ["Cl", "4c", 0.0232, 0.25, 0.837], ["Cl", "4c", 0.139, 0.25, 0.4258]]}}, "measured": ["Measured at an unlisted temperature: a = 7.608 Å, b = 4.525 Å and c = 9.030 Å (Wyckoff, Crystal Structures, volume 1, 1963; COD 9009195). The relaxed volume is 1.2% smaller. In the measured cell, the relaxed fractional coordinates put every atom within 0.07 Å of its measured place."], "notes_on_the_results": {"notes": ["Relaxed PbCl₂: space group Pnma, 12 atoms in the primitive cell, 25.60 Å³ per atom, 6.01 g/cm³", "Neighbours: Pb has 7 Cl at 2.83 to 3.06 Å. Cl1 has 3 Pb (1 at 2.83 and 2 at 3.01 Å). Cl2 has 4 Pb (2 at 2.88 and 2 at 3.06 Å).", "Formation energy: −1.202 eV per atom, from fcc Pb (space group Fm-3m) and Cl₂ molecules.", "Magnetism: no moments survive from a start with parallel spins.", "Band gap (PBEsol): 3.72 eV, indirect, from a point near k = (0, 0.5, 0.17) to a point near k = (0.38, 0.28, 0). The least direct gap is 3.83 eV, at a point near k = (0.33, 0.3, 0). Spin–orbit coupling, which is left out, may narrow this gap. In our tests on 186 insulators with lead, pooled over methods from PBE and r²SCAN to hybrids and G₀W₀, it took 0.3 eV off the gap in the median, and up to 1.4. Here k is in the reciprocal axes of the conventional cell."]}, "run_times": {"this_calculation": ["PBEsol single point (12 atoms, 45 k-points, spin-polarised): 10 s on 4 vCPUs (AMD EPYC).", "PBEsol relaxation (12 atoms, 45 k-points, 7 steps): 20 s on 4 vCPUs (AMD EPYC).", "PBEsol relaxation (12 atoms, 120 k-points, 2 steps): 9 s on 16 vCPUs (Intel Xeon).", "PBEsol single point with band energies, 4 runs (12 atoms, 45 k-points): from 11 s (bands at 45 k-points) to 15 s (bands at 56 k-points) on 4 vCPUs (AMD EPYC), summing to 51 s.", "Together these used 7.8 vCPU-minutes."]}}